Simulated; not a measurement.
{"material": "amorphous Zr₇₉Si₂₁ oxide", "nominal_atomic_percent": {"O": 66.67, "Si": 7.0, "Zr": 26.33}, "how_its_cells_were_made": "The learned potential PET-MAD-S 1.6 cooled 6 melts of about 100 atoms (starting temperature 3300 to 4000 K) at 73 to 89 K/ps, with its pressure corrected to DFT's, to 45% of their starting temperature, and then to 300 K in a few ps. VASP, in r²SCAN+rVV10 without spin, then relaxed each glass's atoms and volume at 0 K. Springs kept the hot anions from pairing. So fast a quench leaves more disorder than a real glass has, and the composition may really crystallise or unmix.", "cell": "Number 3 of 6. One cell's values scatter about the glass's.", "atoms_in_the_cell": {"O": 66, "Si": 7, "Zr": 26}, "structure": {"method": "A learned potential's quench, last relaxed in r²SCAN+rVV10 by our DFT code.", "cubic_cell_side_angstrom": 10.719, "positions_angstrom": {"O": [[7.28, 0.58, 5.62], [9.0, 6.1, 9.66], [5.83, 4.99, 10.04], [2.22, 8.23, 8.43], [3.9, 2.63, 3.44], [0.2, 4.88, 8.24], [1.16, 9.51, 4.74], [3.22, 1.26, 9.53], [6.36, 0.92, 9.62], [7.0, 7.74, 9.57], [7.88, 2.43, 2.89], [6.05, 2.78, 5.02], [3.17, 0.12, 1.35], [7.48, 8.99, 7.05], [7.78, 6.71, 3.77], [3.47, 1.85, 6.29], [7.76, 4.31, 0.63], [6.14, 7.23, 1.6], [8.82, 3.44, 8.99], [6.25, 10.18, 1.03], [4.72, 8.96, 3.06], [10.3, 0.56, 9.6], [5.52, 4.86, 2.59], [3.37, 6.47, 3.89], [2.62, 4.42, 6.82], [1.64, 0.97, 3.5], [7.22, 9.18, 3.26], [1.01, 2.44, 6.72], [8.21, 0.58, 8.1], [1.3, 9.65, 10.32], [8.31, 1.81, 0.24], [9.46, 4.73, 2.86], [8.78, 7.47, 1.51], [1.11, 3.8, 4.33], [1.02, 6.9, 0.07], [3.4, 4.02, 9.38], [5.43, 2.42, 0.77], [5.38, 5.75, 5.23], [2.19, 10.59, 7.45], [10.24, 8.11, 7.1], [5.49, 10.69, 7.15], [9.57, 8.73, 3.76], [0.9, 9.49, 2.07], [9.53, 8.85, 9.6], [7.74, 5.89, 7.21], [9.86, 5.91, 5.21], [1.02, 2.5, 9.18], [2.87, 7.81, 1.79], [10.58, 0.17, 6.92], [7.78, 4.38, 4.84], [2.24, 5.15, 1.92], [10.52, 4.33, 0.08], [6.14, 3.24, 7.98], [5.68, 0.65, 3.3], [1.52, 6.46, 5.88], [9.92, 1.13, 4.51], [4.29, 9.38, 9.67], [4.07, 8.04, 6.37], [9.2, 10.1, 1.3], [9.33, 3.08, 6.39], [3.53, 6.28, 10.11], [2.14, 2.94, 0.81], [3.47, 10.5, 4.89], [4.8, 5.66, 7.73], [0.82, 7.03, 3.25], [0.03, 1.74, 1.62]], "Si": [[8.33, 8.07, 2.97], [8.77, 5.41, 4.14], [7.17, 10.55, 7.07], [9.77, 4.72, 9.36], [5.96, 9.93, 2.6], [2.24, 6.59, 2.7], [4.46, 5.26, 9.25]], "Zr": [[7.22, 6.36, 0.23], [6.47, 4.6, 6.53], [10.06, 1.9, 7.95], [2.07, 2.91, 2.87], [10.33, 0.05, 2.91], [2.82, 8.19, 10.41], [8.19, 10.71, 10.3], [9.21, 3.25, 1.51], [6.83, 2.99, 9.88], [3.81, 9.45, 7.65], [5.4, 6.65, 3.33], [0.62, 4.53, 6.13], [8.27, 2.24, 4.91], [1.82, 4.8, 10.67], [10.49, 8.38, 0.68], [5.04, 1.05, 5.32], [4.73, 0.57, 0.0], [5.77, 2.93, 2.73], [2.77, 9.8, 3.06], [3.53, 6.17, 6.08], [1.36, 1.14, 10.67], [2.73, 2.64, 7.95], [1.53, 0.68, 5.63], [0.2, 7.78, 5.12], [8.38, 7.53, 8.1], [0.46, 9.49, 8.31]]}}, "density": {"method": "The volume that VASP's r²SCAN+rVV10 gave after the learned potential's quench.", "known_error": "It was 4% from the measured density (root mean square) in 45 oxide glasses and dense films.", "g_per_cm3": 4.89}, "thermal_conductivity": {"method": "Calculated by the harmonic theory of Allen and Feldman, in r²SCAN+rVV10 without spin, by our plane-wave PAW DFT code. That relaxed the cell's atoms again at its volume, to 0.003 eV/Å, and found its force constants by perturbation theory, at 500 eV and Γ. They were interpolated to 4×4×4 wavevectors, with the long-ranged forces of the Born charges. A mode's diffusivity sums its couplings to the others by the heat flux, and we gave that sum's delta function a Gaussian's standard deviation of 1.2 meV, which is four spacings of the lower half of the modes. The modes have Bose–Einstein statistics, and the structure is frozen at every temperature. Anharmonicity, the long free paths of sound waves, any electrons' heat and a film's interfaces are left out.", "known_error": "It usually reads low, and it failed its check on films. For about 55 bulk oxide glasses at room temperature, it gave a median 0.8 of the measured value, and 0.65 to 1.1 for eight in ten. About a quarter of those were measured as diffusivities, which we multiplied by our own heat capacities. For 19 oxide and nitride films the median was 0.8 too, but that range was 0.5 to 1.6, and it predicted the changes between one laboratory's films no better than assuming none. In–Zn and In–Ga–Zn oxides read 0.45 to 0.75, and no oxide of Hf or Zr could be checked. Other temperatures are nearly unchecked, and the cold values can be much lower still, as Si₃N₄'s was at 100 K.", "at_300_k_w_per_m_k": 0.931, "along_x_y_and_z_at_300_k_w_per_m_k": [0.954, 0.877, 0.962], "by_temperature_w_per_m_k": {"100 K": 0.452, "150 K": 0.642, "200 K": 0.774, "250 K": 0.866, "300 K": 0.931, "400 K": 1.01, "500 K": 1.06, "600 K": 1.09}}, "dielectric_response": {"method": "Perturbation theory in r²SCAN+rVV10 by our DFT code, on a shifted 2×2×2 mesh, with the ions' part from the harmonic modes at Γ. One soft mode can dominate that part in a cell.", "known_error": "These weren't themselves checked against measurements. In 356 oxide cells both constants were a median 2% above those of a method in VASP, whose static constant erred by about 25% against measured oxides. That one was 1.6 to 1.8 times too high for five of nine films with much La or Zr, and only 0.4 to 0.6 of the four highest measured constants, those of Nb₂O₅, SrTa₂O₆, LaLuO₃ and a bismuth borate.", "electronic_dielectric_constant": 4.22, "static_dielectric_constant": 19.0, "mean_born_charges_e": {"O": -2.41, "Si": 3.63, "Zr": 5.14}}, "run_times": ["r²SCAN+rVV10 relaxation, perturbation theory with a field and Allen–Feldman sums in our DFT code (99 atoms): 467 s on 16 vCPUs (AMD EPYC)."]}